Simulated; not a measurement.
{"material": "amorphous SiO₂/largely crystalline HfO₂ with an oxide layer of 50% Dy and 50% Ra", "family": "dipole layers between amorphous silica and largely crystalline hafnia", "design": {"dopant": "Dy", "codopant": "Ra", "share": 50}, "added_cations_1e14_per_cm2": {"Dy": 3.63, "Ra": 3.63}, "method": "Learned potentials made this structure. NEP89 quenched the two films, and PET-MAD relaxed them, and then, with every mass set to 25 u, melted the middle of the stack at 5000 K, held it at 3200 K for 4.5 ps, cooled it to 1400 K in 9 ps and then to 100 K, and relaxed it. r²SCAN in our DFT code at 500 eV (PAW, Γ point, dipole correction) then relaxed it for up to 12 steps, towards 0.12 eV/Å. Atoms tagged 0 stayed where the potentials put them, and those tagged 2 moved as one body. The undoped stacks' and crystalline oxides' values were calculated beforehand in our DFT code, with the same PAW files. A threshold shift is the vacuum step of a blank, which is the same stack with a layer of HfO₂, less this stack's. The learned potential is poor for open 4f shells, so it melted Y in place of Dy, and only the DFT relaxation tells the two apart. There Dy is trivalent, with its 4f electrons held in the core, so their levels are left out of the gap.", "check_against_measurements": "This method missed its check: for six elements, differences between mean shifts were 0.32 V off, where 0.25 was allowed and predicting no change gives 0.44. That supports a large change's direction, and not its size. The other quantities are unchecked. Measured with Dy alone, in other stacks: about −0.25 V from a 1 nm cap, of which an unknown share reached the interface (Van Elshocht et al., Journal of Vacuum Science and Technology B 27, 209, 2009). No measured shift was compared for Ra.", "limits": "There is no silicon channel, gate metal or fixed charge, and the layer was put at the interface by hand. The potentials have no explicit long-range electrostatics. PET-MAD's energies favour large dipoles more than r²SCAN's do, so it probably exaggerates differences between layers. The slab's free faces can set its gap. The melt's height is fixed by an assumed volume for each oxide, which the added thickness mostly repeats.", "note": "This is one small glass. Its step scatters from glass to glass by 0.6 to 1.2 V, depending on the layer, so only the mean of many is a prediction. A state's shares are as our DFT code divides it among the atoms, and another division would give other shares.", "caution": "Some of these results are doubtful; see the notes after them.", "zero_of_the_shifts": "The blank only adds HfO₂ to HfO₂, which should shift nothing, yet its vacuum step lies 0.26 ± 0.05 V from that of the stack with no layer, for an unknown cause. So the zero of these shifts is unsure by about that much, and those from the blank were mostly more negative than the measured ones.", "threshold_shift_of_all_cells_V": {"mean": -0.805, "standard_error": 0.084, "cells": 126, "mean_from_the_stack_with_no_layer": -0.534}, "r2SCAN": {"vacuum_step_hafnia_less_silica_eV": -0.256, "slab_gap_eV": 4.135, "highest_filled_state_shares": {"Si": 0.0, "O": 0.95, "Hf": 0.05, "Dy": 0.0, "Ra": 0.0}, "lowest_empty_state_shares": {"Si": 0.09, "O": 0.62, "Hf": 0.09, "Dy": 0.16, "Ra": 0.04}, "threshold_shift_V": -2.049, "largest_force_left_eV_per_angstrom": 0.106, "dopants": {"Dy": {"effective_coordination_number": 5.62, "oxygen_bond_angstrom": 2.286, "share_of_its_oxygens_on_Si": 0.68, "share_of_its_oxygens_on_Hf": 0.5}, "Ra": {"effective_coordination_number": 6.56, "oxygen_bond_angstrom": 2.845, "share_of_its_oxygens_on_Si": 0.25, "share_of_its_oxygens_on_Hf": 0.88}}, "Si_O_Si_bridges": 41, "oxygens_on_one_Si": 14, "O_O_bonds": 0}, "structure_from_the_learned_potentials": {"cell_angstrom": [10.5, 10.5, 30.0], "elements": "Si O Si Si Si O O Si O O Si O O O O O Si O Si O O O O Si O Si Si O O O O Si O O O Si Si Si O O O Si Si Si Si O Si O O O O O O Si O O Si O O O O O O O O O Si O O Si O O Hf Hf O O O O Hf O Hf O O O O O O O Hf O O O O Hf Hf O O O Hf Hf O O Hf Hf O O O Hf O O O O O O O Hf Hf O Hf O O O O O O O O Hf O Hf O Hf Hf O O Hf O Hf O Hf O Hf Hf O Dy O Dy O O Ra O Ra O O Dy Ra O Dy Ra O O O", "tags": "000101000001100001110101011000110100001110110110101011000011010011101011212221211122111211212222122122212211221122212211112211121211211221221111111111111111111111", "positions_angstrom": [[4.517, 4.554, 6.42], [3.075, 4.313, 7.114], [4.161, 9.939, 6.437], [6.923, 7.899, 12.435], [8.043, 7.101, 6.503], [4.077, 0.453, 10.526], [4.951, 3.144, 5.764], [3.866, 0.668, 8.918], [1.1, 3.578, 8.78], [8.564, 9.489, 8.869], [5.426, 1.963, 6.781], [7.637, 0.217, 11.062], [8.45, 3.296, 15.569], [9.339, 2.092, 8.508], [1.422, 2.11, 6.673], [8.844, 5.83, 5.906], [1.598, 0.598, 7.254], [1.2, 9.974, 16.77], [3.146, 10.02, 11.517], [7.364, 8.169, 10.875], [9.036, 8.365, 6.565], [4.323, 3.39, 10.581], [6.899, 2.22, 7.346], [9.939, 3.459, 14.902], [2.257, 0.732, 8.732], [4.893, 4.917, 10.907], [8.355, 9.387, 10.451], [7.51, 6.721, 8.001], [4.508, 1.939, 8.135], [8.569, 0.456, 6.612], [1.588, 10.381, 11.32], [0.14, 10.409, 12.053], [5.689, 4.797, 7.527], [3.492, 10.338, 13.062], [2.621, 10.382, 6.218], [6.006, 6.187, 8.299], [9.541, 4.578, 6.622], [8.461, 1.982, 7.127], [3.628, 5.799, 11.405], [5.748, 5.796, 9.871], [0.312, 10.205, 13.641], [9.264, 9.726, 7.401], [4.801, 2.814, 12.043], [1.875, 8.566, 17.218], [1.624, 3.633, 7.227], [9.92, 1.328, 11.744], [7.007, 0.447, 12.528], [5.227, 0.574, 5.966], [5.753, 4.278, 12.225], [0.638, 4.596, 6.363], [9.853, 3.667, 10.732], [5.017, 7.252, 7.578], [9.744, 9.235, 11.32], [3.787, 7.21, 12.168], [9.304, 4.631, 8.256], [4.519, 5.859, 5.429], [5.155, 7.275, 5.952], [0.322, 10.137, 7.446], [5.39, 7.308, 12.576], [3.427, 8.451, 11.177], [6.736, 7.377, 5.568], [9.122, 8.541, 15.542], [4.384, 8.617, 5.531], [4.37, 9.854, 8.077], [3.046, 7.377, 13.577], [7.798, 1.06, 13.809], [10.327, 2.868, 12.068], [8.979, 3.137, 6.105], [8.548, 5.836, 16.894], [10.008, 3.449, 9.14], [6.011, 1.724, 12.226], [9.373, 3.519, 13.303], [3.817, 3.045, 23.051], [2.096, 7.155, 20.351], [9.06, 1.634, 22.565], [3.819, 1.673, 24.525], [2.07, 4.163, 22.748], [0.16, 4.793, 15.424], [0.318, 3.048, 23.046], [7.612, 5.899, 20.421], [10.476, 5.41, 17.547], [7.245, 9.856, 17.092], [5.565, 1.634, 22.565], [3.815, 6.933, 24.496], [0.288, 3.443, 20.834], [0.368, 8.135, 20.892], [7.252, 3.187, 20.806], [2.072, 9.42, 22.737], [5.379, 3.682, 19.763], [2.772, 1.955, 16.161], [7.317, 4.494, 24.569], [4.628, 5.407, 20.324], [3.814, 4.491, 24.571], [0.32, 8.303, 23.017], [5.565, 5.641, 24.134], [9.066, 4.16, 22.754], [6.41, 2.439, 18.239], [3.823, 9.729, 24.555], [9.07, 0.378, 24.142], [4.672, 1.914, 16.9], [5.565, 4.161, 22.759], [0.319, 4.493, 24.564], [7.32, 8.3, 23.021], [5.769, 6.985, 20.387], [0.316, 6.933, 24.489], [5.563, 6.888, 22.543], [3.864, 3.279, 18.335], [7.859, 7.817, 16.792], [5.574, 9.418, 22.74], [2.069, 6.893, 22.538], [2.133, 5.506, 19.287], [1.657, 1.531, 19.165], [7.314, 1.675, 24.526], [0.321, 9.731, 24.555], [0.319, 1.674, 24.516], [9.008, 7.46, 20.301], [3.821, 8.3, 23.018], [7.314, 6.933, 24.497], [7.362, 3.957, 17.267], [3.857, 8.001, 20.906], [5.963, 7.857, 15.874], [9.606, 1.076, 17.456], [9.061, 6.889, 22.539], [7.324, 9.73, 24.56], [6.058, 5.048, 18.22], [3.724, 2.939, 20.842], [8.796, 8.22, 18.534], [2.069, 5.641, 24.127], [4.676, 0.442, 18.322], [7.314, 3.047, 23.052], [1.014, 3.667, 17.787], [8.947, 4.297, 20.406], [9.067, 5.641, 24.13], [5.816, 3.333, 15.79], [7.297, 8.416, 20.923], [5.572, 0.379, 24.144], [2.073, 1.637, 22.563], [1.016, 1.554, 17.305], [9.07, 9.418, 22.738], [2.073, 0.379, 24.141], [5.609, 7.927, 18.641], [2.039, 3.478, 19.688], [5.301, 9.362, 17.296], [2.194, 8.474, 18.82], [4.549, 8.91, 14.436], [1.288, 2.931, 12.655], [2.231, 1.527, 14.038], [3.376, 8.473, 16.485], [10.06, 5.874, 19.522], [3.378, 0.201, 20.496], [6.473, 9.469, 13.026], [3.871, 5.7, 16.89], [7.994, 7.112, 13.251], [1.07, 7.105, 16.906], [9.115, 0.179, 15.553], [8.058, 0.571, 19.566], [3.934, 2.679, 13.331], [6.961, 3.167, 13.955], [0.075, 7.181, 13.871], [4.925, 0.216, 15.69], [8.919, 3.739, 18.514], [0.226, 2.065, 15.205]]}, "structure_after_r2SCAN": {"cell_angstrom": [10.5, 10.5, 30.0], "elements": "Si O Si Si Si O O Si O O Si O O O O O Si O Si O O O O Si O Si Si O O O O Si O O O Si Si Si O O O Si Si Si Si O Si O O O O O O Si O O Si O O O O O O O O O Si O O Si O O Hf Hf O O O O Hf O Hf O O O O O O O Hf O O O O Hf Hf O O O Hf Hf O O Hf Hf O O O Hf O O O O O O O Hf Hf O Hf O O O O O O O O Hf O Hf O Hf Hf O O Hf O Hf O Hf O Hf Hf O Dy O Dy O O Ra O Ra O O Dy Ra O Dy Ra O O O", "tags": "000101000001100001110101011000110100001110110110101011000011010011101011212221211122111211212222122122212211221122212211112211121211211221221111111111111111111111", "positions_angstrom": [[4.517, 4.554, 6.42], [3.075, 4.313, 7.114], [4.161, 9.939, 6.437], [6.931, 8.052, 12.465], [8.043, 7.101, 6.503], [4.093, 0.502, 10.504], [4.951, 3.144, 5.764], [3.866, 0.668, 8.918], [1.1, 3.578, 8.78], [8.564, 9.489, 8.869], [5.426, 1.963, 6.781], [7.634, 0.357, 11.006], [8.554, 3.623, 15.488], [9.339, 2.092, 8.508], [1.422, 2.11, 6.673], [8.844, 5.83, 5.906], [1.598, 0.598, 7.254], [1.188, 10.384, 16.554], [3.104, 10.128, 11.494], [7.379, 8.284, 10.898], [9.036, 8.365, 6.565], [4.328, 3.507, 10.627], [6.899, 2.22, 7.346], [10.039, 3.785, 14.832], [2.257, 0.732, 8.732], [4.896, 5.032, 10.944], [8.358, 9.498, 10.468], [7.51, 6.721, 8.001], [4.508, 1.939, 8.135], [8.569, 0.456, 6.612], [1.562, 10.485, 11.224], [0.158, 10.593, 12.028], [5.689, 4.797, 7.527], [3.459, 10.518, 13.006], [2.621, 10.382, 6.218], [6.006, 6.187, 8.299], [9.541, 4.578, 6.622], [8.461, 1.982, 7.127], [3.656, 5.941, 11.43], [5.754, 5.856, 9.864], [0.394, 10.47, 13.607], [9.264, 9.726, 7.401], [4.83, 2.949, 12.092], [1.913, 9.011, 17.066], [1.624, 3.633, 7.227], [9.923, 1.49, 11.673], [7.076, 0.618, 12.509], [5.227, 0.574, 5.966], [5.788, 4.422, 12.233], [0.638, 4.596, 6.363], [9.864, 3.784, 10.697], [5.017, 7.252, 7.578], [9.731, 9.394, 11.363], [3.789, 7.356, 12.205], [9.304, 4.631, 8.256], [4.519, 5.859, 5.429], [5.155, 7.275, 5.952], [0.322, 10.137, 7.446], [5.384, 7.524, 12.557], [3.36, 8.55, 11.18], [6.736, 7.377, 5.568], [9.174, 8.832, 15.432], [4.384, 8.617, 5.531], [4.37, 9.854, 8.077], [3.076, 7.542, 13.617], [7.909, 1.27, 13.737], [10.392, 3.006, 12.032], [8.979, 3.137, 6.105], [8.658, 6.234, 16.779], [10.008, 3.449, 9.14], [6.032, 1.857, 12.219], [9.489, 3.752, 13.23], [3.903, 3.594, 22.928], [2.186, 7.705, 20.212], [9.146, 2.183, 22.443], [3.905, 2.221, 24.403], [2.156, 4.711, 22.626], [0.232, 5.137, 15.314], [0.404, 3.597, 22.924], [7.692, 6.416, 20.318], [10.581, 5.86, 17.439], [7.355, 10.265, 16.91], [5.652, 2.183, 22.442], [3.901, 7.481, 24.374], [0.389, 3.986, 20.728], [0.446, 8.63, 20.774], [7.325, 3.715, 20.702], [2.158, 9.968, 22.614], [5.483, 4.2, 19.614], [2.838, 2.292, 16.13], [7.404, 5.042, 24.447], [4.732, 5.946, 20.113], [3.9, 5.039, 24.448], [0.407, 8.851, 22.894], [5.652, 6.189, 24.012], [9.152, 4.708, 22.632], [6.493, 2.898, 18.161], [3.909, 10.277, 24.432], [9.156, 0.927, 24.02], [4.745, 2.359, 16.811], [5.651, 4.709, 22.636], [0.406, 5.042, 24.441], [7.406, 8.848, 22.899], [5.853, 7.518, 20.275], [0.403, 7.481, 24.366], [5.649, 7.436, 22.42], [3.965, 3.769, 18.194], [7.904, 8.18, 16.7], [5.661, 9.966, 22.617], [2.156, 7.441, 22.416], [2.186, 6.03, 19.18], [1.774, 2.033, 19.106], [7.401, 2.223, 24.404], [0.408, 10.279, 24.432], [0.405, 2.222, 24.394], [9.087, 7.96, 20.17], [3.908, 8.849, 22.896], [7.401, 7.482, 24.375], [7.476, 4.355, 17.154], [3.951, 8.54, 20.774], [6.011, 8.224, 15.784], [9.713, 1.489, 17.401], [9.148, 7.438, 22.417], [7.41, 10.278, 24.438], [6.21, 5.502, 18.07], [3.828, 3.506, 20.724], [8.881, 8.687, 18.398], [2.155, 6.189, 24.005], [4.822, 0.893, 18.213], [7.401, 3.595, 22.929], [1.112, 4.122, 17.692], [9.027, 4.788, 20.285], [9.153, 6.189, 24.007], [5.94, 3.693, 15.679], [7.39, 8.956, 20.794], [5.658, 0.927, 24.021], [2.159, 2.185, 22.441], [1.098, 2.021, 17.275], [9.156, 9.966, 22.615], [2.159, 0.927, 24.018], [5.714, 8.372, 18.492], [2.139, 3.99, 19.584], [5.412, 9.834, 17.168], [2.22, 8.993, 18.672], [4.562, 9.174, 14.402], [1.381, 2.994, 12.534], [2.279, 1.688, 14.075], [3.422, 8.937, 16.364], [10.113, 6.355, 19.384], [3.562, 0.756, 20.458], [6.548, 9.646, 13.016], [3.995, 6.195, 16.832], [7.95, 7.212, 13.283], [1.142, 7.545, 16.762], [9.318, 0.448, 15.539], [8.149, 1.064, 19.426], [3.971, 2.855, 13.381], [7.093, 3.376, 13.895], [0.081, 7.437, 13.787], [4.969, 0.611, 15.547], [9.014, 4.162, 18.425], [0.335, 2.41, 15.144]]}, "notes_on_the_results": {"known_limit": "Where our DFT code holds a lanthanide's 4f shell in the core, it uses pslibrary's PAW files with an added f projector. That projector was set by agreement with VASP, so a repeat in VASP isn't wholly independent. "}, "run_times": ["melt and quench of 2 cells with the learned potential PET-MAD, 64 runs (162 atoms): 3,016 to 5,166 s each on 4 vCPUs (AMD EPYC, Intel Xeon).", "r²SCAN relaxation in our DFT code, 126 runs (162 atoms): 286 to 3,027 s each on 16 vCPUs (AMD EPYC, Intel Xeon).", "HSE06 single point in our DFT code, 4 runs (162 atoms): 567 to 840 s each on 16 vCPUs (AMD EPYC)."]}